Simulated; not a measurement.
{"formula": "PtCu4Si", "space_group": "C2/m", "property": "electric field gradients and quadrupole couplings", "method": {"name": "r²SCAN", "program": "dft", "known_error": "These runs use's own PAW data, which differ from the ground state's."}, "notes": ["The gradients are for atoms at rest. Vzz is the tensor's principal value of largest size. A coupling is the size of eQVzz/h, for the isotope's tabulated quadrupole moment Q (Stone, IAEA, INDC(NDS)-0833, 2021). A site's number counts its element's sites in the structure's order.", "Spin–orbit coupling is left out, which can move the gradients at and beside Pt. In our tests it moved some heavy elements' by next to nothing, and Bi's in Bi₂Se₃ by over half.", "We haven't compared a gradient at Pt with measurement, so the known error doesn't cover it."], "caution": "Some of these results are doubtful; see the notes after them.", "structure": {"cell": {"a": 8.366, "b": 3.868, "c": 4.987, "beta": 113.91}, "sites": [["Pt", "2a", 0, 0, 0], ["Cu", "4i", 0.3138, 0, 0.6618], ["Cu", "4i", 0.3493, 0, 0.188], ["Si", "2c", 0, 0, 0.5]], "relaxed_in": "r²SCAN", "starting_structure": "a calculated one from the Alexandria database"}, "values": {"sites": {"Pt": {"Vzz_1e21_V_per_m2": 9.8, "asymmetry": 0.39, "Vzz_axis": "at 17° to its shortest bond (to Si)"}, "Cu1": {"Vzz_1e21_V_per_m2": 2.95, "asymmetry": 0.39, "isotope": "63Cu", "quadrupole_coupling_size_MHz": 15.7, "highest_NQR_line_MHz": 8.03}, "Cu2": {"Vzz_1e21_V_per_m2": -3.42, "asymmetry": 0.63, "isotope": "63Cu", "quadrupole_coupling_size_MHz": 18.2, "highest_NQR_line_MHz": 9.67}, "Si": {"Vzz_1e21_V_per_m2": -1.75, "asymmetry": 0.74}}}, "ground_state": {"method": "r²SCAN", "program": "dft", "energy_above_hull_meV_per_atom": 55, "magnetic_order": "none"}, "notes_on_the_results": {"notes": ["By Löwdin's projections in the DFT code, Pt's d orbitals hold 9.19 electrons, and dxy + dx²−y² − (dxz + dyz)/2 − dz² is +0.18, with z along the axis of Vzz. These counts move charge from anions to cations, so they compare only between sites with like neighbours, and to about 0.03 electron. A positive imbalance makes Vzz more positive, but uneven p orbitals, which aren't counted, often outweigh it.", "The gradient at Pt is what is left of large parts that cancel.", "At Cu1, Cu2 and Si, a coarser mesh of k-points may change the gradient by up to a quarter, or by 0.04 × 10²¹ V/m² where it is small."]}, "run_times": {"this_property": ["r²SCAN single point with electric field gradients (6 atoms, 6,171 k-points): 36 s on 16 vCPUs (Intel Xeon).", "r²SCAN single point with electric field gradients on a coarser k-mesh as a check (6 atoms, 2,808 k-points): 90 s on 4 vCPUs (Intel Xeon).", "r²SCAN single point (6 atoms, 1,350 k-points): 50 s on 4 vCPUs (AMD EPYC).", "Together these used 19 vCPU-minutes."]}}